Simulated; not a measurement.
{"formula": "UI4Br", "space_group": "P-1", "property": "Bader charges", "method": {"name": "r²SCAN+rVV10, with Bader's analysis of the density", "program": "our DFT code", "known_error": "In our tests on over 100 crystals, our DFT code's and VASP's mean charges of an element differed by 0.01 e in the median, and by about 0.3 e at most, in perchlorates, where our DFT code's match a calculation with all the electrons."}, "notes": ["Sites are numbered by element in the order of the structure's list, and are given only where an element's atoms differ by 0.05 e or more.", "A Bader charge is not an oxidation state: in a salt it's usually smaller, and in an alloy it also counts how the atoms share the space.", "Our own script averages the atoms' charges, and gives any maximum of the density on a bond between two like atoms of a non-metal or metalloid to those atoms.", "The values leave out spin–orbit coupling.", "The remaining notes are on the crystal's structure and ground state.", "A partly filled 5f shell has several states in r²SCAN, and a calculation can end in one that is up to 0.1 eV per atom above the lowest, with another gap and another ranking of the magnetic orders.", "The ground state's moments on uranium are the spins alone, without the orbital moments that spin–orbit coupling brings. The real moments on uranium, and their order, may be quite different, or they may vanish.", "r²SCAN puts the filled 5f levels of uranium too high and the empty ones too low, so the real gap may be much wider than r²SCAN's, as it was by 1.5 to 2 eV in our tests of three dioxides.", "With spin–orbit coupling a gap in r²SCAN+rVV10 is usually too narrow, so it needn't be nearer the real one than the gap without.", "r²SCAN+rVV10 can choose the wrong magnetic order, or give one to a crystal that really has none."], "caution": "The crystal's structure or ground state is in some doubt; see the notes after the results.", "structure": {"cell": {"a": 7.234, "b": 7.88, "c": 10.622, "alpha": 109.43, "beta": 89.23, "gamma": 116.64}, "sites": [["U", "2i", 0.0994, 0.2144, 0.222], ["I", "2i", 0.1267, 0.5966, 0.841], ["I", "2i", 0.2667, 0.2007, 0.9515], ["I", "2i", 0.3182, 0.002, 0.2556], ["I", "2i", 0.4603, 0.6031, 0.3479], ["Br", "2i", 0.0709, 0.8106, 0.5608]], "relaxed_in": "r²SCAN+rVV10", "starting_structure": "a guess, made by putting other elements into another crystal's structure, and relaxing or resizing it with learned potentials"}, "values": {"mean_charges_e": {"U": 2.02, "I": -0.39, "Br": -0.47}, "charges_of_unlike_sites_e": {"I1": -0.37, "I2": -0.43, "I3": -0.36, "I4": -0.37}, "mean_basin_volumes_Å3": {"U": 20.4, "I": 47.6, "Br": 40.5}}, "ground_state": {"method": "r²SCAN+rVV10", "program": "our DFT code", "energy_above_hull_meV_per_atom": 11, "magnetic_order": "antiferromagnetic"}, "notes_on_the_results": {"notes": ["The remaining notes are on the crystal's structure and ground state.", "The crystal's relaxation moved far from the starting structure.", "The ground state's band edges weren't searched for again with spin–orbit coupling, so its gap with that may be too wide."]}, "run_times": {"this_property": ["Our DFT code, r²SCAN+rVV10 single point with Bader charges (24 atoms, 48 k-points, spin-polarised): 7.6 min on 16 vCPUs (Intel Xeon)."]}}